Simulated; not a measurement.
{"formula": "Sr2AgPuO6", "space_group": "C2/m", "property": "effective masses", "method": {"name": "r²SCAN without spin–orbit coupling or phonons, as the bare bands' conductivity masses, averaged over each edge's carriers at 300 K", "program": "The DFT code and BoltzTraP2 26.3.1"}, "notes": ["A carrier's mass is the harmonic mean over directions.", "The distance to the next band is the least at one k-point, among the states within 0.1 eV of the edge.", "The masses are averaged over magnetic domains.", "The moments are held in their order, which a real crystal may have lost at 300 K. Another order, even of nearly the same energy, can halve or double a heavy mass.", "Values are capped at 50 mₑ. A heavier mass is only rough, and the interpolation's noise can make it far too light.", "In reality an actinide's 5f bands are much changed by spin–orbit coupling and by correlation, which are left out, so the figures for any edge that is made of them are only a rough guide.", "The remaining notes are on the crystal's structure and ground state.", "A partly filled 5f shell has several states in r²SCAN, and a calculation can end in one that is up to 0.1 eV per atom above the lowest, with another gap and another ranking of the magnetic orders.", "r²SCAN puts the filled 5f levels of plutonium too high and the empty ones too low, so the real gap may be much wider than r²SCAN's, as it was by 1.5 to 2 eV in our tests of three dioxides.", "With spin–orbit coupling a gap in r²SCAN is usually too narrow, so it needn't be nearer the real one than the gap without.", "r²SCAN can choose the wrong magnetic order, or give one to a crystal that really has none."], "caution": "Some of these results are doubtful; see the notes after them.", "values": {"electron_mass_mₑ": 6.8, "electron_masses_by_direction_mₑ": {"at 13° from c": 4.7, "at 13° from the normal to the bc plane": 8.8, "along b": 9.0}, "electron_density_of_states_mass_mₑ": 4.7, "effective_density_of_conduction_states_at_300_K_per_cm3": 2.6e+20, "distance_to_the_next_conduction_band_of_its_spin_eV": 0.03, "hole_mass_mₑ": 5.2, "hole_masses_by_direction_mₑ": {"along b": 2.6, "at 2° from c": 5.5, "at 2° from the normal to the bc plane": "over 50"}, "hole_density_of_states_mass_mₑ": 7.7, "effective_density_of_valence_states_at_300_K_per_cm3": 5.4e+20, "distance_to_the_next_valence_band_of_its_spin_eV": 0.14}, "structure": {"cell": {"a": 10.368, "b": 5.836, "c": 6.003, "beta": 124.11}, "sites": [["Ag", "2a", 0, 0, 0], ["Sr", "4i", 0.2504, 0, 0.731], ["Pu", "2d", 0, 0.5, 0.5], ["O", "4i", 0.2831, 0, 0.1731], ["O", "8j", 0.0643, 0.2609, 0.338]], "relaxed_in": "r²SCAN", "starting_structure": "a calculated one from the Alexandria database"}, "ground_state": {"method": "r²SCAN", "program": "dft", "energy_above_hull_meV_per_atom": 26, "magnetic_order": "antiferromagnetic"}, "notes_on_the_results": {"notes": ["Holes: 2.63 mₑ along b, 5.48 at 2° from c and 64 at 2° from the normal to the bc plane, with a harmonic mean of 5.19. Their density-of-states mass, with all bands and valleys, is 7.69 mₑ. At the edge's own wavevector, the next band of its spin lies 0.38 eV lower. Among the states within 0.1 eV of the edge, that vertical distance falls to about 0.14 eV.", "HSE06 puts a band edge in another valley, so the masses may differ from these.", "The gap of these bands, 1.06 eV, is well under HSE06's, 2.10, so their edges may be other states than the real ones, or have other shapes.", "The magnetic cell is twice as large as the crystal's primitive cell. That folds the bands, so the next band can be the same one, brought from another wavevector.", "The remaining notes are on the crystal's structure and ground state.", "The ground state's moments on plutonium are the spins alone, without the orbital moments that spin–orbit coupling brings. The real moments on plutonium, and their order, may be quite different, or they may vanish."], "on_the_method": {"known_error": "We have no test on magnets or on bands as narrow as its electrons' and holes', whose masses depend strongly on the functional, and whose real carriers often hop as small polarons."}}, "run_times": {"this_property": ["r²SCAN single point with band energies, 5 runs (20 atoms, 144 k-points, spin-polarised): from 2.8 min (bands at 98 k-points) to 6.0 min (bands at 320 k-points) on 16 vCPUs (Intel Xeon), summing to 20 min.", "BoltzTraP2, band interpolation and Boltzmann transport (20 atoms, 20 bands, 636 irreducible k-points): 11 s on 4 vCPUs (Intel Xeon).", "Together these used 5.2 vCPU-hours."]}}